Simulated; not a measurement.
{"formula": "Al4SnSe7", "space_group": "Pc", "property": "point defect", "of": {"defect": "Si on Al's site", "site": ["Al", "2a", 0, 0.0598, 0]}, "method": {"name": "r²SCAN+rVV10 supercell at one k-point, searched from several starting structures in PBEsol, corrected for its size, and set against HSE06's band edges", "program": "VASP 6.6.1, with our DFT code for the band edges and the permittivity, and pydefect 0.10.1 for the correction"}, "notes": ["Charges from +1 to −3 were calculated, in a supercell of 48 atoms whose images lie 10.1 Å apart. There, at one mean-value k-point, away from Γ, VASP relaxed 22 defect structures with PBEsol, and then, with r²SCAN+rVV10, the best at each charge that the defect held. A relaxation stops, often at its first step in the second functional, once it is predicted to gain under 4 meV more in the first or 8 meV in the second, and that gain is counted. One that runs out of steps may have up to 50 meV left. The size correction (after Kumagai and Oba) uses a static permittivity of 7.3 to 19.4 by axis. Of three sites it is on the one that is lowest at a charge of +1, by 0.04 and 0.18 eV in PBEsol. Its other charges were started only there, and on another site its levels may differ. Of the four sites that Al has, only three were calculated.", "The remaining notes are on the crystal's structure and ground state.", "The gap in r²SCAN+rVV10 is typically 20 to 30% too narrow, by our tests."], "caution": "Some of these results are doubtful; see the notes after them.", "structure": {"cell": {"a": 7.597, "b": 6.685, "c": 13.022, "beta": 106.45}, "sites": [["Al", "2a", 0, 0.0598, 0], ["Al", "2a", 0.2489, 0.4235, 0.5067], ["Al", "2a", 0.3708, 0.2467, 0.2404], ["Al", "2a", 0.5041, 0.0722, 0.0025], ["Sn", "2a", 0.8457, 0.3657, 0.1917], ["Se", "2a", 0.0914, 0.0582, 0.1922], ["Se", "2a", 0.2144, 0.2437, 0.9266], ["Se", "2a", 0.3669, 0.4165, 0.693], ["Se", "2a", 0.4807, 0.2654, 0.4364], ["Se", "2a", 0.6058, 0.053, 0.1946], ["Se", "2a", 0.7304, 0.2618, 0.9534], ["Se", "2a", 0.958, 0.2732, 0.4354]], "relaxed_in": "r²SCAN+rVV10", "starting_structure": "a guess, made by putting other elements into another crystal's structure, and relaxing or resizing it with learned potentials"}, "values": {"host_band_gap_eV": 3.21, "stable_charges": [1, -1], "further_charges_may_be_stable": true, "transition_levels": [{"charges": "+1/-1", "above_valence_band_eV": 2.22, "below_conduction_band_eV": 0.99}], "formation_energy_with_fermi_level_at_valence_band_top_eV": {"+1": -1.02, "-1": 3.42}, "formation_energy_with_fermi_level_in_mid_gap_eV": 0.59, "growth_for_these_energies": {"favours_the_defect": "most", "chemical_potentials_from_elements_at_0_K_eV": {"Si": 0.0, "Al": -1.38}, "in_equilibrium_with": ["elemental Si", "solid SnSe from the Materials Project", "solid SiSe₂ (structure by analogy)"]}}, "ground_state": {"method": "r²SCAN+rVV10", "program": "our DFT code", "energy_above_hull_meV_per_atom": 0, "magnetic_order": "none"}, "notes_on_the_results": {"notes": ["Aligned by the mean electrostatic potential, HSE06's valence-band top lies 0.26 eV below r²SCAN+rVV10's, and its conduction-band bottom 0.16 eV above r²SCAN+rVV10's, whose gap is 2.79 eV with the supercell's settings. These values leave out spin–orbit coupling, which narrows the ground state's gap by 0.07 eV. Unless it is said below, a deep level stays put while those edges move, so its depth changes by that edge's shift.", "The level (+1/−1) takes more than one electron at once, but there the charge 0 lies 0.07 eV higher with its electron self-trapped (and its self-interaction taken out), so near that a negative U isn't shown.", "At a charge of +1, it has 4 Se at 2.27 to 2.36 Å, where Al had 4 Se at 2.37 to 2.44 Å. At a charge of −1, it has 3 Se at 2.32 to 2.42 Å and 1 Al at 2.52 Å, where Al had 4 Se at 2.37 to 2.44 Å (of which 1 Se is now 3.78 Å away), and lies 1.3 Å off the site. At a charge of −3, it has 2 Se at 2.31 to 2.38 Å and 2 Al at 2.40 to 2.54 Å, where Al had 4 Se at 2.37 to 2.44 Å (of which 2 Se are now 3.52 to 3.74 Å away), and lies 1.4 Å off the site, and one Sn atom has moved 0.9 Å off its site.", "The following capture's numbers are only for information, and aren't settled, since one of its two states is never stable. At a charge of 0 the defect can capture a hole from the valence-band top, which frees 2.29 eV. The atoms then move, by 6.1 amu^½ Å in mass-weighted distance, and give 0.88 eV to phonons, so the emission peaks at 1.41 eV. Of that relaxation, 0.19 eV is the correction for the cell's size, mostly for the ions' polarisation beyond it. The motion and its forces are only those within the cell. By the forces that set off that motion, the phonons' mean energy is 25 meV, and so the Huang–Rhys factor is 36. That makes the band 0.35 eV wide at half its height in the cold, and 0.52 eV at 300 K. The two states' parabolas cross 0.56 eV up, which is the classical barrier to capture without light. Any error in HSE06's gap passes into these energies. This capture is at the level (+1/0), 2.29 eV above the valence-band top and 0.92 eV below the conduction-band bottom. That isn't among the levels above, since the state at a charge of 0 misses being stable by 0.07 eV where it comes nearest. In that state the electron traps itself. 29% of its orbital is on one Si, with 56% in all on four Se nearby. The Si's 4 bonds to Se, of 2.27 to 2.36 Å, lengthen by between 0.10 and 0.17 Å.", "At a charge of −3, but for the move of the conduction-band bottom to HSE06's, electrons are bound hardly more deeply than in the perfect crystal, if at all, and may lie on the host. So that charge isn't counted. Whether a charge more negative than −1 is stable isn't known, since that turns on an energy that this method can't give.", "These numbers aren't settled, and are only for information. With the Fermi level at the valence-band top, the formation energy came out at 6.50 eV at a charge of −2 and 9.35 eV at −3. Counted from the valence-band top, the runs put the level (−1/−3) at 2.97 eV.", "With the Fermi level at the valence-band top, the formation energy is 1.27 eV at a charge of 0. By these runs that charge is never stable.", "With the Fermi level less than 1.02 eV above the valence-band top its energy is below zero, so it would form until it had pushed the Fermi level back.", "Only the nearest neighbours are listed, so longer bonds may be left out. HSE06 often makes so wide a gap too narrow, by a few tenths of an eV or, in the widest, by over 2 eV, so levels may lie further from one edge or both than is given, and one just inside the true gap may be missed. The edges' error also passes into the formation energies of charged states, and of those with a shallow or localised carrier."], "on_the_method": {"known_error": "Twenty donors' levels were 0.15 eV from measured ones on average, but the seven deeper than 0.1 eV were 0.4 off and the worst 1.4; formation energies were 0.5 eV off for Schottky and Frenkel pairs, nearly all in halides, and a like calculation of neutral oxygen vacancies was 0.8 eV off."}}, "run_times": {"this_property": ["Our DFT code, r²SCAN single point (24 atoms, 18 k-points): 26 s on 4 vCPUs (AMD EPYC).", "Our DFT code, r²SCAN single point (24 atoms, 72 k-points): 26 s on 16 vCPUs (AMD EPYC).", "Our DFT code, r²SCAN single point with band energies, 5 runs (24 atoms): from 15 s (18 k-points, bands at 8 k-points) to 51 s (18 k-points, bands at 69 k-points) on 16 vCPUs (AMD EPYC), summing to 2.4 min.", "Our DFT code, HSE06 single point with band energies (24 atoms, 18 k-points, bands at 5 k-points): 4.8 min on 32 vCPUs (AMD EPYC).", "Our DFT code, r²SCAN DFPT Γ-point phonons, permittivity and Born charges with their ground state (24 atoms, 18 k-points, further k-points of its own for the field's response): 2.7 min on 16 vCPUs (AMD EPYC).", "Our DFT code, r²SCAN DFPT Γ-point phonons with their ground state (24 atoms, 60 k-points): 3.5 min on 16 vCPUs (AMD EPYC).", "pydefect, finite-size charge corrections, 28 runs: 2 to 3 s each on 4 vCPUs, summing to 64 s.", "Its runs, timed or not, include those on the perfect crystal, and any on an element, but not those behind its hull of competing phases."]}}